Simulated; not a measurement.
{"formula": "TbFe(CN)6·4H2O", "space_group": "Cmcm", "property": "effective masses", "method": {"name": "r²SCAN+rVV10 without spin–orbit coupling or phonons, as the bare bands' conductivity masses, averaged over each edge's carriers at 300 K", "program": "Our DFT code and BoltzTraP2 26.3.1"}, "notes": ["A carrier's mass is the harmonic mean over directions.", "The distance to the next band is the least at one k-point, among the states within 0.1 eV of the edge.", "Real 4f levels, which are left out, can lie within the gap, and then take the place of a band edge.", "The moments are held in their order, which a real crystal may have lost at 300 K. Another order, even of nearly the same energy, can halve or double a heavy mass.", "Values are capped at 50 mₑ. A heavier mass is only rough, and the interpolation's noise can make it far too light.", "Coordinates of k are in the reciprocal axes of the conventional cell.", "The remaining notes are on the crystal's structure and ground state.", "Tb is calculated as trivalent, with its 4f electrons held in the core, so their moment and levels are left out. Its PAW file is pslibrary's, regenerated with an added f projector that was set by agreement with VASP.", "Tb's filled 4f level can really lie above the anions' bands, and narrow the gap greatly.", "Without a U, the gap in r²SCAN+rVV10 of a compound with moments on an open d shell can be several times too narrow.", "r²SCAN+rVV10 can choose the wrong magnetic order, or give one to a crystal that really has none."], "caution": "Some of these results are doubtful; see the notes after them.", "structure": {"cell": {"a": 7.35, "b": 12.605, "c": 13.34}, "sites": [["Tb", "4c", 0, 0.3208, 0.25], ["Fe", "4a", 0, 0, 0], ["C", "8f", 0, 0.1387, 0.0544], ["C", "16h", 0.186, 0.0461, 0.589], ["O", "8f", 0, 0.3466, 0.6028], ["O", "8g", 0.2466, 0.7094, 0.25], ["N", "8f", 0, 0.2233, 0.0893], ["N", "16h", 0.1988, 0.4244, 0.1415], ["H", "8f", 0, 0.3158, 0.5358], ["H", "8f", 0, 0.4228, 0.5943], ["H", "16h", 0.1731, 0.3079, 0.691]], "relaxed_in": "r²SCAN+rVV10", "starting_structure": "a calculated one from the Open Quantum Materials Database"}, "values": {"electron_mass_mₑ": 5.3, "electron_masses_by_direction_mₑ": {"along a": 2.3, "along b": 7.4, "along c": "over 50"}, "electron_density_of_states_mass_mₑ": 4.8, "effective_density_of_conduction_states_at_300_K_per_cm3": 2.7e+20, "conduction_bottom_at": "Γ", "distance_to_the_next_conduction_band_of_its_spin_eV": 3.34, "hole_mass_mₑ": 6.3, "hole_masses_by_direction_mₑ": {"along b": 3.3, "along a": 5.9, "along c": "over 50"}, "hole_density_of_states_mass_mₑ": 5.3, "effective_density_of_valence_states_at_300_K_per_cm3": 3.1e+20, "valence_top_at": "zone-boundary point k = (0, 1, 0)", "distance_to_the_next_valence_band_of_its_spin_eV": 0.02}, "ground_state": {"method": "r²SCAN+rVV10", "program": "our DFT code", "energy_above_hull_meV_per_atom": 261, "magnetic_order_without_4f_moments": "antiferromagnetic", "kind_of_order_is_decided_in_this_method": false}, "notes_on_the_results": {"notes": ["Electrons, whose edge lies at Γ: 2.34 mₑ along a, 7.43 along b and 7000 along c, with a harmonic mean of 5.34. Their density-of-states mass, with all bands and valleys, is 4.84 mₑ. At the edge's own wavevector, the next band of its spin lies 3.45 eV higher. Among the states within 0.1 eV of the edge, that vertical distance falls to about 3.34 eV.", "Holes, whose edge lies at the zone-boundary point k = (0, 1, 0): 3.27 mₑ along b, 5.91 along a and 10000 along c, with a harmonic mean of 6.32. Their density-of-states mass, with all bands and valleys, is 5.31 mₑ. At the edge's own wavevector, the next band of its spin lies 0.22 eV lower. Among the states within 0.1 eV of the edge, that vertical distance falls to about 0.02 eV.", "HSE06 puts the valence top at zone-boundary point k = (0, 1, 0.5), so the holes' masses may differ from these.", "The gap of these bands, 0.77 eV, is well under HSE06's, 2.89, but HSE06 can overstate the gaps of such compounds, so either may be the nearer.", "The remaining notes are on the crystal's structure and ground state.", "The magnetic order is undecided, since the lowest states are too close to rank with confidence.", "The gap depends on the order: in r²SCAN+rVV10 and on the same k-points, another state, with a net moment of 1.0 μB per formula unit, has a gap that is 0.12 eV narrower."], "on_the_method": {"known_error": "We have no test on magnets or on bands as narrow as its electrons' and holes', whose masses depend strongly on the functional, and whose real carriers often hop as small polarons."}}, "run_times": {"this_property": ["Our DFT code, r²SCAN+rVV10 single point with band energies, 5 runs (52 atoms, 75 k-points, spin-polarised): from 33 s (bands at 1 k-point) to 2.3 min (bands at 320 k-points) on 16 vCPUs (AMD EPYC), summing to 7.4 min.", "BoltzTraP2, band interpolation and Boltzmann transport (52 atoms, 6 bands, 214 irreducible k-points): 3 s on 4 vCPUs (Intel Xeon).", "Together these used 2.0 vCPU-hours."]}}